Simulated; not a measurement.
{"formula": "Ca2Pt4CuSb3", "space_group": "P-4m2", "property": "plasma frequency and Fermi velocity", "method": {"name": "r²SCAN", "program": "The DFT code and BoltzTraP2 26.3.1", "known_error": "In our tests on 28 metals, its plasma frequencies missed the measured ones by 13% in the median and were mostly too high, most of all in the magnets Fe and FeSn, at 1.7 and 2.6 times the measured."}, "notes": ["BoltzTraP2 interpolated the bands from 654 irreducible k-points. The sums over the Fermi surface are at 300 K, without spin–orbit coupling. The plasma frequency is Drude's, unscreened. All electrons are taken to have one mean free path λ, which isn't calculated. Correlations that make electrons heavier are left out."], "structure": {"cell": {"a": 4.489, "c": 10.534}, "sites": [["Ca", "2g", 0, 0.5, 0.2555], ["Pt", "1a", 0, 0, 0], ["Pt", "1b", 0.5, 0.5, 0], ["Pt", "2g", 0, 0.5, 0.6229], ["Cu", "1c", 0.5, 0.5, 0.5], ["Sb", "1d", 0, 0, 0.5], ["Sb", "2g", 0, 0.5, 0.8651]], "relaxed_in": "r²SCAN", "starting_structure": "a calculated one from the Alexandria database"}, "values": {"plasma_frequency_eV": 4.26, "rms_fermi_velocity_1e5_m_per_s": 6.11, "resistivity_times_mean_free_path_1e-16_ohm_m2": 17.2, "lowest_plasma_frequency_eV": 3.29, "highest_plasma_frequency_eV": 4.66, "resistivity_times_mean_free_path_along_best_axis_1e-16_ohm_m2": 14.4, "resistivity_times_mean_free_path_along_worst_axis_1e-16_ohm_m2": 28.5}, "ground_state": {"method": "r²SCAN", "program": "dft", "energy_above_hull_meV_per_atom": 63, "magnetic_order": "none"}, "notes_on_the_results": {"notes": ["The plasma frequency is 4.66 eV in the ab plane and 3.29 along c, with a root mean square of 4.26. On their own k-mesh, these sums have 0.39 states per eV and atom at the Fermi level.", "The resistivity times λ is 14.4 × 10⁻¹⁶ Ω m² in the ab plane and 28.5 along c, with a harmonic mean of 17.2."]}, "run_times": {"this_property": ["r²SCAN single point with band energies (10 atoms, 216 k-points, bands at 50 k-points): 40 s on 4 vCPUs (Intel Xeon).", "r²SCAN single point with band energies, 6 runs (10 atoms, 216 k-points): from 16 s (bands at 105 k-points) to 37 s (bands at 320 k-points) on 16 vCPUs, summing to 2.9 min.", "BoltzTraP2, band interpolation and Boltzmann transport, 4 runs (10 atoms, 6 bands): from 4 s (50 irreducible k-points) to 7 s (654 irreducible k-points) on 4 vCPUs (AMD EPYC), summing to 19 s.", "Together these used 51 vCPU-minutes."]}}